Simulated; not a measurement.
{"formula": "BaCu2GeS4", "space_group": "P3_121", "property": "the band gap as a Kohn–Sham gap plus an explicit derivative discontinuity", "method": {"name": "the GLLB-SC potential, starting from the crystal as relaxed in r²SCAN", "program": "GPAW 26.7.0", "run_in": "GLLB-SC", "in_general": "Kuisma and colleagues' potential (2010) models exact exchange, and jumps when an electron is added. It runs self-consistently on the ground state's structure, in any antiferromagnetic order, without spin–orbit coupling. Against measured gaps (Tran and Blaha's list, 2017), at measured cells, ours err by 0.35 eV without bias for 29 common s–p semiconductors. They average 0.8 eV too high for 19 wide-gap insulators, and 0.9 too low for four copper(I) compounds. GPAW gives the levels and the discontinuity, and our own scripts find the band edges. Any check in JDFTx uses pseudopotentials from an atomic solver of our own, since it can't read GPAW's files."}, "structure": {"cell": {"a": 6.229, "c": 15.446}, "sites": [["Ba", "3a", 0.4318, 0, "1/3"], ["Cu", "6c", 0.0684, 0.4218, 0.4221], ["Ge", "3b", 0.2886, 0, "5/6"], ["S", "6c", 0.0461, 0.5306, 0.0528], ["S", "6c", 0.0944, 0.7632, 0.498]], "relaxed_in": "r²SCAN", "starting_structure": "a measured one from the Crystallography Open Database"}, "values": {"band_gap_in_GLLB-SC_in_eV": 2.36, "excess_of_the_least_direct_gap_over_the_band_gap_in_GLLB-SC_in_eV": 0.01}, "notes_on_the_results": {"notes": ["Band gap in GLLB-SC, by GPAW, on the structure that r²SCAN gave: 2.36 eV, indirect, from a point near k = (0, 0, 0.19) to Γ. At their nearest, the two edges' k-points lie 0.08 Å⁻¹ apart. The least direct gap is 2.37 eV, at Γ. Here k is in the reciprocal axes of the conventional cell.", "The Kohn–Sham levels lie 1.66 eV apart, and the derivative discontinuity raises the empty ones by 0.70 eV.", "Band gap in r²SCAN itself, by our DFT code in the ground state: 1.46 eV, direct, at Γ."], "on_the_method": {"caveats": ["It was published in P3₁, but has P3₁21 within 0.1 Å."]}}, "run_times": {"this_calculation": ["GPAW, GLLB-SC ground state and band-edge search (24 atoms, 36 k-points): 17 min on 16 vCPUs (AMD EPYC)."]}}